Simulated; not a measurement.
{"formula": "MgMnTiS4", "space_group": "Imma", "property": "relaxed structure and formation energy", "method": {"name": "r²SCAN", "program": "dft", "known_error": "On magnetic metals in our tests, it missed measured formation enthalpies by 0.08 eV per atom and volumes by 2% on average. Its competing phases and elements may have used one too. Put on one zero, their energies agreed within 0.13 meV per atom in nine of ten, but about one magnetic run in fifty ended in another state."}, "notes": ["A learned potential took the relaxation's first steps, and DFT finished it. No distortion of lower symmetry was looked for, except any that an order of spins or orbitals brings, so the crystal may be unstable against one.", "The hull is built from a list of measured and predicted phases of these elements, in the same method. Most of those were relaxed by a learned potential and then loosely by DFT, which in a few left the potential's cell as it was.", "In our tests the cohesive energies of 22 transition metals missed by 0.4 eV per atom on average, and a compound carries its elements' errors in proportion.", "The states at the Fermi level are averaged over about 0.1 eV.", "A label such as S1 counts that element's sites, in the structure's order.", "Our list of phases has no other structure of this formula, so none was compared.", "The relaxed crystal is itself among the listed phases, one from the Materials Project.", "Without a U, r²SCAN can turn an insulating sulfide or selenide with moments into a metal, as r²SCAN did GaV₄S₈ in our tests, though most such metals had no gap in HSE06 either.", "r²SCAN can give a metal moments that are too large, or that the real one lacks, and can choose the wrong order."], "caution": "Some of these results are doubtful; see the notes after them.", "structure": {"cell": {"a": 7.204, "b": 7.275, "c": 10.691}, "sites": [["Mg", "4e", 0, 0.25, 0.6147], ["Mn", "4a", 0, 0, 0], ["Ti", "4c", 0.25, 0.25, 0.25], ["S", "8h", 0, 0.0188, 0.247], ["S", "8i", 0.2317, 0.25, 0.0208]], "relaxed_in": "r²SCAN", "before_relaxation": {"source": "a calculated one from the Materials Project", "space_group": "Imma", "cell": {"a": 7.199, "b": 7.339, "c": 10.573}, "sites": [["Mg", "4e", 0, 0.25, 0.6204], ["Mn", "4a", 0, 0, 0], ["Ti", "4c", 0.25, 0.25, 0.25], ["S", "8h", 0, 0.0209, 0.2448], ["S", "8i", 0.228, 0.25, 0.0162]]}}, "values": {"formation_energy_eV_per_atom": -1.374, "energy_above_hull_meV_per_atom": 67, "cohesive_energy_eV_per_atom": 4.44, "band_gap_eV": 0.0, "states_at_fermi_level_per_eV_per_atom": 0.21, "unenhanced_sommerfeld_coefficient_mJ_per_K2_per_mol_of_atoms": 0.49, "density_g_per_cm3": 3.03, "volume_Å3_per_atom": 20.01, "magnetic_order": "ferromagnetic", "kind_of_order_is_decided_in_this_method": false, "net_moment_μB_per_formula_unit": 5.0, "dimensions_of_bonding": 3, "is_polar": false, "nearest_neighbours_Å": {"Mg–S": 2.42, "Ti–S": 2.45, "Mn–S": 2.48}, "neighbours": {"Mg": "4 S (2 at 2.42 and 2 at 2.45 Å) [MgS₄ tetrahedron]", "Mn": "6 S (4 at 2.48 and 2 at 2.64 Å) [MnS₆ octahedron, angles 83 to 97°]", "Ti": "6 S (2 at 2.45 and 4 at 2.46 Å) [TiS₆ octahedron, angles 86 to 94°]", "S1": "1 Mg at 2.45 Å, 2 Ti at 2.46 Å and 1 Mn at 2.64 Å", "S2": "1 Mg at 2.42 Å, 1 Ti at 2.45 Å and 2 Mn at 2.48 Å"}, "shortest_distances_of_other_pairs_Å": {"Ti–Ti": 3.6, "Mn–Mn": 3.64, "Mn–Ti": 3.7}, "lowest_mixture_of_other_formulas": [{"formula": "TiS2", "space_group": "P-3m1", "share_of_atoms": 0.429, "formation_energy_eV_per_atom": -1.498, "structure_is_from": "the Materials Project"}, {"formula": "MgS", "space_group": "Fm-3m", "share_of_atoms": 0.286, "formation_energy_eV_per_atom": -1.677, "structure_is_from": "the Materials Project"}, {"formula": "MnS", "space_group": "F-43m", "share_of_atoms": 0.286, "formation_energy_eV_per_atom": -1.12, "structure_is_from": "the Materials Project"}], "energy_above_that_mixture_meV_per_atom": 67}, "notes_on_the_results": {"notes": ["Through its 4 S, Mg shares corners with 6 Mn and 6 Ti. Through its 6 S, Mn shares edges with 2 Mn and 4 Ti, and corners with 6 Mg. Through its 6 S, Ti shares edges with 4 Mn and 2 Ti, and corners with 6 Mg.", "The formation energy is relative to hcp Mg, antiferromagnetic δ-Mn (lower in r²SCAN than its usual form), ω-Ti (lower in r²SCAN than its usual form) and orthorhombic S₈.", "The MnS in the mixture lies 45 meV per atom below its usual form, which is in space group Fm-3m (COD 9008675).", "The magnetic order is undecided, since the lowest states are too close to rank with confidence.", "It has no gap, as the valence and conduction bands overlap, by at least 0.56 eV."]}, "run_times": {"relaxation_and_ground_state": ["The learned potential PET-OMat, first guess at the structure, which DFT may not use (14 atoms): 10 s on 4 vCPUs (AMD EPYC).", "r²SCAN single point (14 atoms, 48 k-points, spin-polarised): 13 s on 4 vCPUs (AMD EPYC).", "r²SCAN single point, 17 runs (spin-polarised): from 8 s (14 atoms, 180 k-points, light settings) to 90 s (56 atoms, 96 k-points) on 16 vCPUs (AMD EPYC), summing to 8.8 min.", "r²SCAN relaxation, 5 runs (spin-polarised): from 22 s (14 atoms, 144 k-points, 6 steps) to 1.9 min (56 atoms, 36 k-points, 6 steps) on 16 vCPUs (AMD EPYC), summing to 3.9 min.", "r²SCAN single point (14 atoms, 180 k-points, spin-polarised, light settings): 23 s on 16 vCPUs (AMD EPYC).", "r²SCAN single point with band energies, 4 runs (14 atoms, 384 k-points, spin-polarised): from 19 s (bands at 16 k-points) to 44 s (bands at 153 k-points) on 16 vCPUs (AMD EPYC), summing to 1.7 min.", "Together these used 4.0 vCPU-hours."]}}